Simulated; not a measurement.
{"formula": "ErV2Ga4", "space_group": "I4/mmm", "property": "orbital make-up of the electronic states", "method": {"name": "r²SCAN, with Löwdin's projections of the states", "program": "our DFT code", "known_error": "In our tests on 61 crystals, our DFT code and VASP agreed within 0.05 eV on a centre and 1 point on a share nine times in ten, but another choice of orbitals often changes a share by 10 to 60% of itself, and typically moves a centre by 0.1 eV, or by 0.3 for an early metal's d and 0.7 for a metal's p."}, "notes": ["Our DFT code projects the states on free atoms' orbitals, made orthogonal by Löwdin's method, and our own script averages over energy, so counts and shares are approximate.", "A shell's centre is the mean energy of the middle 80% of its filled states, over all its element's atoms, and its marks are the means around their 10% and 90% points. Its count includes its share of the bonds, so a formally empty shell has one too.", "Energies are from the Fermi level, and states are counted down to −17 eV. A shell may have gaps between its marks, so its centre is a mean and needn't be a level. Weight in a distant band can pull a mark far out, and the centre too.", "Densities of states are of both spins, and are converged to about 5%, except beside narrow peaks and in dips. Those at the Fermi level are averaged over about 0.1 eV, so beside a steep edge they take in its tail.", "The rest of the states lies in shells that aren't named, such as most elements' outer s, or in no orbital, as between the atoms. Most metals' empty p shells aren't projected on, so their neighbours' counts and shares take in part of that weight.", "The d shell of Er is wide enough to take in part of the neighbours' states, so its weight in the filled states and at the Fermi level can be too high.", "The remaining notes are on the crystal's structure and ground state.", "Er is calculated as trivalent, with its 4f electrons held in the core, so their moment and levels are left out. Its PAW file is pslibrary's, regenerated with an added f projector that was set by agreement with VASP."], "caution": "The crystal's structure or ground state is in some doubt; see the notes after the results.", "structure": {"cell": {"a": 6.576, "c": 5.287}, "sites": [["Er", "2a", 0, 0, 0], ["V", "4d", 0, 0.5, 0.25], ["Ga", "8h", 0.3038, 0.3038, 0]], "relaxed_in": "r²SCAN", "starting_structure": "a measured one from the Crystallography Open Database"}, "values": {"filled_shells": {"Er 5d": {"electrons_per_atom": 2.3, "centre_eV": -2.79, "lower_mark_eV": -7.5, "upper_mark_eV": -0.4}, "V 3d": {"electrons_per_atom": 3.9, "centre_eV": -1.6, "lower_mark_eV": -3.9, "upper_mark_eV": -0.5}, "Ga 4s": {"electrons_per_atom": 1.0, "centre_eV": -7.11, "lower_mark_eV": -9.9, "upper_mark_eV": -3.1}, "Ga 4p": {"electrons_per_atom": 2.3, "centre_eV": -3.47, "lower_mark_eV": -8.0, "upper_mark_eV": -1.1}}, "states_at_the_fermi_level_per_eV_per_atom": 0.48, "mean_states_per_eV_per_atom_in_ranges_from_the_fermi_level": {"−1.5 to 0 eV": 0.7, "−0.3 to 0 eV": 0.44, "0 to 0.3 eV": 0.36, "0 to 1.5 eV": 0.53}, "shares_at_the_fermi_level_percent": {"V 3d": 46, "Er 5d": 25, "Ga 4p": 23, "Ga 4s": 3, "the rest": 4}, "states_at_the_fermi_level_per_eV_per_atom_of_its_element": {"Er 5d": 0.83, "V 3d": 0.77, "Ga 4s": 0.025, "Ga 4p": 0.19}}, "ground_state": {"method": "r²SCAN", "program": "our DFT code", "energy_above_hull_meV_per_atom": 0, "magnetic_order_without_4f_moments": "antiferromagnetic"}, "notes_on_the_results": {"notes": ["Within 1.5 eV of the Fermi level the density of states, per eV and atom and averaged over about 0.1 eV, is highest (1.14) at −1.35 eV. It stays above half of that from −1.63 to −0.78 eV, which reaches beyond those 1.5 eV. Within 1.5 eV of the Fermi level it is lowest (0.19) at +0.40 eV.", "The remaining notes are on the crystal's structure and ground state.", "Only some starts reach its moments, and DFT often gives such a metal moments that the real one lacks, so this one's may not be real."]}, "run_times": {"this_property": ["Our DFT code, r²SCAN single point with density of states (14 atoms, 252 k-points, 1,300-point k-mesh for the density of states, spin-polarised): 36 s on 16 vCPUs (AMD EPYC)."]}}